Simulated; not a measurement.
{"formula": "Ba2MgAs2", "space_group": "P2_1/c", "property": "effective masses", "method": {"name": "r²SCAN+rVV10 without spin–orbit coupling or phonons, as the bare bands' conductivity masses, averaged over each edge's carriers at 300 K", "program": "The DFT code and BoltzTraP2 26.3.1", "known_error": "In our tests against HSE06 with spin–orbit coupling, r²SCAN's mean masses were 8% off for the electrons of 12 semiconductors and 13% off for the holes of nine, which were mostly too light."}, "notes": ["A carrier's mass is the harmonic mean over directions.", "The distance to the next band is the least at one k-point, among the states within 0.1 eV of the edge.", "Coordinates of k are in the reciprocal axes of the conventional cell.", "The remaining notes are on the crystal's structure and ground state.", "The gap in r²SCAN+rVV10 is typically 20 to 30% too narrow, by our tests."], "structure": {"cell": {"a": 9.72, "b": 8.106, "c": 8.154, "beta": 98.88}, "sites": [["Ba", "4e", 0.0799, 0.2256, 0.029], ["Ba", "4e", 0.33, 0.6469, 0.9457], ["Mg", "4e", 0.3822, 0.0831, 0.8501], ["As", "4e", 0.1364, 0.5621, 0.2472], ["As", "4e", 0.4132, 0.1361, 0.1839]], "relaxed_in": "r²SCAN+rVV10", "starting_structure": "a calculated one from the Alexandria database"}, "values": {"electron_mass_mₑ": 1.1, "electron_masses_by_direction_mₑ": {"at 2° from [10−1]": 0.53, "at 13° from [101]": 1.9, "along b": 3.2}, "electron_density_of_states_mass_mₑ": 1.4, "effective_density_of_conduction_states_at_300_K_per_cm3": 4.2e+19, "conduction_bottom_at": "Γ", "distance_to_the_next_conduction_band_eV": 0.07, "hole_mass_mₑ": 1.6, "hole_masses_by_direction_mₑ": {"at 8° from [101]": 1.0, "along b": 1.8, "at 18° from [10−1]": 3.1}, "hole_density_of_states_mass_mₑ": 5.4, "effective_density_of_valence_states_at_300_K_per_cm3": 3.2e+20, "valence_top_at": "near k = (0.09, 0, −0.31)", "distance_to_the_next_valence_band_eV": 0.0}, "ground_state": {"method": "r²SCAN+rVV10", "program": "dft", "energy_above_hull_meV_per_atom": 0, "magnetic_order": "none"}, "run_times": {"this_property": ["r²SCAN+rVV10 single point with band energies, 6 runs (20 atoms, 18 k-points): from 13 s (bands at 32 k-points) to 58 s (bands at 320 k-points) on 16 vCPUs (AMD EPYC), summing to 3.7 min.", "r²SCAN+rVV10 single point with band energies (20 atoms, 18 k-points, bands at 1 k-point): 13 s on 4 vCPUs (AMD EPYC).", "BoltzTraP2, band interpolation and Boltzmann transport (20 atoms, 12 bands, 660 irreducible k-points): 15 s on 4 vCPUs (Intel Xeon).", "Together these used 61 vCPU-minutes."]}}